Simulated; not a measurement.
{"formula": "TlCeCdBr6", "space_group": "P-31c", "property": "relaxed structure and formation energy", "method": {"name": "r²SCAN+U (U = 1 eV on Ce)", "program": "dft", "known_error": "On oxides and halides of Ce and uranium in our tests, it missed measured formation enthalpies by 0.04 eV per atom on average."}, "notes": ["A learned potential took the relaxation's first steps, and DFT finished it. No distortion of lower symmetry was looked for, except any that an order of spins or orbitals brings, so the crystal may be unstable against one.", "The values with spin–orbit coupling rest on a further run, with no atom moved and the spins started along c. All the others leave it out.", "The hull is built from a list of measured and predicted phases of these elements, in the same method. Most of those were relaxed by a learned potential and then loosely by DFT, which in a few left the potential's cell as it was.", "The energies of the metals with a U, and of O₂, F₂ and Cl₂, each have a shift that is fitted to measured formation enthalpies.", "Our list of phases has no other structure of this formula, so none was compared.", "The electrons with a U may settle in several states, and this is the lowest that a search found in this cell. The moment on Ce is the spin alone, without the orbital moment, which opposes the spin and is usually larger.", "The formation energy isn't corrected for spin–orbit coupling.", "In our tests on UO₂, CeO₂ and CeF₃, the gap in r²SCAN+U was about 1 to 3 eV too narrow (against the measured gaps in Chen and Kaltsoyannis, J. Phys. Chem. C 126, 11426, 2022; Lukens et al., Chemical Science, 2023; and Itoh et al., Journal of Luminescence, 2009).", "r²SCAN+U can choose the wrong magnetic order, or give one to a crystal that really has none."], "caution": "Some of these results are doubtful; see the notes after them.", "values": {"formation_energy_eV_per_atom": -1.548, "energy_above_hull_meV_per_atom": 41, "band_gap_eV": 2.13, "gap_is_direct": true, "least_direct_gap_eV": 2.13, "density_g_per_cm3": 4.61, "volume_Å3_per_atom": 37.44, "magnetic_order": "ferromagnetic", "kind_of_order_is_decided_in_this_method": false, "net_moment_μB_per_formula_unit": 1.0, "band_gap_with_spin_orbit_eV": 2.04, "dimensions_of_bonding": 3, "is_polar": false, "nearest_neighbours_Å": {"Cd–Br": 2.8, "Ce–Br": 2.93, "Tl–Br": 3.33}, "neighbours": {"Tl": "6 Br at 3.33 Å [TlBr₆ octahedron]", "Ce": "6 Br at 2.93 Å [CeBr₆ octahedron, angles 82 to 96°]", "Cd": "6 Br at 2.80 Å [CdBr₆ octahedron, angles 86 to 96°]", "Br": "1 Cd at 2.80 Å, 1 Ce at 2.93 Å and 1 Tl at 3.33 Å"}, "lowest_mixture_of_other_formulas": [{"formula": "Tl2CeBr5", "space_group": "Pnma", "share_of_atoms": 0.444, "formation_energy_eV_per_atom": -1.652, "structure_is_from": "Alexandria"}, {"formula": "CdBr2", "space_group": "P6_3mc", "share_of_atoms": 0.333, "formation_energy_eV_per_atom": -1.066, "structure_is_from": "the Materials Project"}, {"formula": "CeBr3", "space_group": "P6_3/m", "share_of_atoms": 0.222, "formation_energy_eV_per_atom": -2.246, "structure_is_from": "the Materials Project"}], "energy_above_that_mixture_meV_per_atom": 41}, "structure": {"cell": {"a": 7.378, "c": 14.295}, "sites": [["Tl", "2b", 0, 0, 0], ["Ce", "2c", "1/3", "2/3", 0.25], ["Cd", "2d", "2/3", "1/3", 0.25], ["Br", "12i", 0.0141, 0.3739, 0.6351]], "relaxed_in": "r²SCAN+U (U = 1 eV on Ce)", "before_relaxation": {"source": "a calculated one from the Alexandria database", "space_group": "P-31c", "cell": {"a": 7.434, "c": 14.509}, "sites": [["Tl", "2b", 0, 0, 0], ["Ce", "2c", "1/3", "2/3", 0.25], ["Cd", "2d", "2/3", "1/3", 0.25], ["Br", "12i", 0.0111, 0.3736, 0.6362]]}}, "notes_on_the_results": {"notes": ["Through its 6 Br, Tl shares corners with 6 Ce and 6 Cd. Through its 6 Br, Ce shares edges with 3 Cd, and corners with 6 Tl. Through its 6 Br, Cd shares edges with 3 Ce, and corners with 6 Tl.", "The formation energy is relative to hcp Tl, Ce's fitted energy, hcp Cd and solid Br₂.", "The magnetic order is undecided, since the lowest states are too close to rank with confidence. The spins lie 7.4 Å or more apart and hardly couple, so they would be paramagnetic at all but the lowest temperatures.", "Occupations of the f shells' natural orbitals, out of 1 for each spin, with U = 1 eV on Ce: Ce, majority 1.00, 0.04, 0.03 × 2, 0.01 × 3 and minority 0.02 × 3, 0.01 × 3, 0.00.", "The band gap is direct, at M. Both edges of the gap belong to the majority spin. The valence bands are as high at Γ, to within 0.01 eV."]}, "run_times": {"relaxation_and_ground_state": ["The learned potential PET-MAD, first guess at the structure, which DFT may not use (18 atoms): 14 s on 4 vCPUs (Intel Xeon).", "r²SCAN+U single point, 9 runs (18 atoms): from 30 s (12 k-points, spin-polarised, light settings) to 2.4 min (18 k-points, spin-polarised) on 4 vCPUs (Intel Xeon), summing to 9.1 min.", "r²SCAN+U single point, 4 runs (36 atoms, spin-polarised, light settings): from 20 s (9 k-points) to 59 s (16 k-points) on 16 vCPUs (Intel Xeon), summing to 2.1 min.", "r²SCAN+U search for the lowest filling of the orbitals, 2 runs (18 atoms, 4 k-points, spin-polarised, light settings): 24 to 29 s each on 4 vCPUs (Intel Xeon).", "r²SCAN+U relaxation, 3 runs (18 atoms, spin-polarised): from 80 s (75 k-points, 2 steps) to 1.8 min (18 k-points, 7 steps) on 16 vCPUs (Intel Xeon), summing to 4.8 min.", "r²SCAN+U single point with band energies, 3 runs (18 atoms, spin-polarised): from 43 s (75 k-points, bands at 10 k-points) to 77 s (12 k-points, bands at 10 k-points) on 16 vCPUs (Intel Xeon), summing to 2.8 min.", "r²SCAN+U+SOC single point with band energies (18 atoms, 12 k-points, bands at 10 k-points): 3.8 min on 16 vCPUs (Intel Xeon).", "Together these used 4.3 vCPU-hours."]}}